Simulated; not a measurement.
{"formula": "C3H7O5P", "space_group": "P2_1/c", "property": "refractive index and optical absorption", "method": {"name": "r²SCAN+rVV10 by independent particles, moved to HSE06's gap, without excitons, local fields, phonons or spin–orbit coupling", "program": "dft", "known_error": "In our tests on three crystals of molecules or rare-gas atoms the refractive index was 6 to 9% too high, partly because their relaxed cells are denser than the measured ones."}, "notes": ["The onsets rest on HSE06's gap, which is too narrow in such crystals, and leave out excitons, which lower a real edge and so take back much of that error, or reverse it. In our two tests, that gap lay 0.3 and 0.4 eV above the measured edge of absorption.", "Coordinates of k are in the reciprocal axes of the conventional cell.", "The remaining notes are on the crystal's structure and ground state.", "In a crystal of molecules, the gap in r²SCAN+rVV10 was typically 35 to 45% narrower than by G₀W₀ in our tests."], "values": {"refractive_index_at_long_wavelengths": 1.57, "electronic_permittivity": 2.46, "refractive_index_at_589_nm": 1.58, "refractive_index_at_589_nm_by_polarisation": {"at 10° from c": 1.55, "along b": 1.56, "at 24° from a": 1.62}, "birefringence_at_long_wavelengths": 0.067, "birefringence_at_589_nm": 0.07, "abbe_number": 74, "onset_of_direct_absorption_at_1_per_μm_eV": 7.65, "onset_above_band_gap_eV": 0.74, "onset_of_direct_absorption_at_10_per_μm_eV": 8.35, "direct_absorption_at_589_nm_per_μm": 0, "efficiency_of_an_ideal_solar_cell_0.5_μm_thick_by_direct_absorption_percent": 0.0}, "structure": {"cell": {"a": 5.815, "b": 5.153, "c": 19.462, "beta": 103.31}, "sites": [["C", "4e", 0.047, 0.2148, 0.4432], ["C", "4e", 0.0677, -0.0065, 0.395], ["C", "4e", 0.3203, 0.5764, 0.8936], ["H", "4e", 0.0297, 0.1709, 0.5903], ["H", "4e", 0.0358, 0.5519, 0.1571], ["H", "4e", 0.049, 0.4455, 0.288], ["H", "4e", 0.1849, 0.5758, 0.5261], ["H", "4e", 0.3453, 0.0706, 0.2091], ["H", "4e", 0.4081, 0.6885, 0.9399], ["H", "4e", 0.4253, 0.0985, 0.3924], ["P", "4e", 0.3309, 0.756, 0.8161], ["O", "4e", 0.1742, 0.7315, 0.5569], ["O", "4e", 0.2123, 0.473, 0.3186], ["O", "4e", 0.2165, 0.1657, 0.9785], ["O", "4e", 0.2137, 0.6112, 0.7496], ["O", "4e", 0.4014, 0.198, 0.1768]], "relaxed_in": "r²SCAN+rVV10", "starting_structure": "a measured one from the Crystallography Open Database"}, "ground_state": {"method": "r²SCAN+rVV10", "program": "dft", "energy_above_hull_meV_per_atom": 93, "magnetic_order": "none"}, "notes_on_the_results": {"notes": ["Every transition is moved up by 1.33 eV, which makes the least direct gap 7.03 eV, as in HSE06. The band gap in HSE06 is 6.91 eV, and without phonons nothing is absorbed between the two.", "The transition across r²SCAN+rVV10's least direct gap, at the zone-boundary point k = (0.5, 0.5, 0), is forbidden or nearly so: its Kane energy 2|p|²/m is under 0.01 eV. The first transition at that point whose mean Kane energy is 1 eV or more lies 1.36 eV higher.", "Direct absorption that is under 1 per μm, but can still matter in a thick piece, begins at the least direct gap of 7.03 eV.", "Some polarisation reaches 1 per μm at 7.42 eV, and at 7.87 eV all of them do, a spread of 0.46 eV. The first polarisation lies at 7° from c and the last along b, 90° apart.", "Up to 14 eV, the mean ε₂, smoothed by 0.1 eV, has peaks of 2.1 at 8.6 eV, 1.2 at 9.5 eV and 2.3 at 10.9 eV.", "The remaining notes are on the crystal's structure and ground state.", "Its volume ends 7% smaller than in the measured structure from which it began. The calculation leaves out thermal and zero-point expansion."]}, "run_times": {"this_property": ["HSE06 single point with band energies (64 atoms, 12 k-points, bands at 6 k-points): 56 s on 16 vCPUs (Intel Xeon).", "r²SCAN+rVV10 single point with independent-particle optics (64 atoms, 32 k-points, 16-point k-mesh for the optics, 261 bands, k·p interpolation between the k-points): 51 s on 16 vCPUs (Intel Xeon).", "r²SCAN+rVV10 single point with independent-particle optics (64 atoms, 32 k-points, 1 k-point for the optics, 107 empty bands): 49 s on 16 vCPUs (Intel Xeon).", "Together these used 42 vCPU-minutes."]}}